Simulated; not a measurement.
{"formula": "Sr2PdAuIn4", "space_group": "Amm2", "property": "surface energy and work function", "of": {"face": "(1 0 0)", "terminations": ["In, with In at 0.85 Å and SrPd at 2.36 Å beneath it as cut", "SrAu, with In at 1.58 Å beneath it as cut"]}, "method": {"name": "r²SCAN on a slab", "program": "dft", "known_error": "In our r²SCAN tests, work functions were 0.2 eV too low on average and up to 0.7 (37 faces of 16 crystals), and five elements' mean surface energies within 21% of measurement; compounds' are untested."}, "notes": ["The surface stress is rough: in our test on one face of a metal, it went from 0.8 to 1.9 N/m with the mesh and the thickness.", "The cut breaks 19.5 Sr–In (3.47 to 3.67 Å), 11.7 Au–In (2.84 to 2.89 Å) and 3.9 In–In (3.15 Å) bonds per nm², for the two new faces together.", "The slab's two sides differ, so its energy and stress are their means, and any pair of numbers is in the order of the terminations.", "The slab is bare and stoichiometric. A learned potential (PET-OMat) chose its cut and starting positions, from which r²SCAN relaxed it, with its middle held. A reconstruction may have been missed, and no other thickness was tried.", "The values leave out spin–orbit coupling."], "structure": {"cell": {"a": 7.871, "b": 4.593, "c": 11.173}, "sites": [["Sr", "2a", 0, 0, 0], ["Sr", "2b", 0.5, 0, 0.1273], ["Pd", "2a", 0, 0, 0.2793], ["Au", "2b", 0.5, 0, 0.8435], ["In", "4c", 0.1916, 0, 0.711], ["In", "4c", 0.2996, 0, 0.4134]], "relaxed_in": "r²SCAN", "starting_structure": "a calculated one from the Open Quantum Materials Database", "slab": {"atoms": 16, "thickness_A": 15.7, "surface_cell": {"a": 4.59, "b": 6.04, "gamma": 67.7}}}, "values": {"mean_surface_energy_J_per_m2": 0.9, "work_function_eV": [4.12, 2.59], "mean_tensile_surface_stress_averaged_over_directions_N_per_m": 0.3, "outer_atoms_move_out_from_slab_middle_A": [{"In": -0.08}, {"Sr": 0.06, "Au": -0.27}]}, "ground_state": {"method": "r²SCAN", "program": "dft", "energy_above_hull_meV_per_atom": 4, "magnetic_order": "none"}, "notes_on_the_results": {"notes": ["Another cut of this face gives 0.87 J/m², as the mean of its two sides.", "Another cut of this face gives 0.9 J/m²."]}, "run_times": {"this_property": ["The learned potential PET-OMat, first guess at the structure, which DFT may not use (8 atoms): 8 s on 4 vCPUs (AMD EPYC).", "The learned potential PET-OMat, screening and relaxations of candidate slabs, 3 runs (at most 112 atoms): from 33 s (1 face) to 3.2 min (14 faces) on 16 vCPUs (Intel Xeon), summing to 4.6 min.", "r²SCAN relaxation in a fixed cell, 6 runs (cell with vacuum): from 28 s (16 atoms, 64 k-points, 4 steps) to 2.5 min (48 atoms, 24 k-points, 5 steps) on 16 vCPUs, summing to 7.7 min.", "r²SCAN single point, 11 runs: from 12 s (8 atoms, 1,008 k-points) to 2.0 min (8 atoms, 1,015 k-points) on 16 vCPUs, summing to 11 min.", "Together these used 6.3 vCPU-hours.", "These runs were for 6 cuts of its faces together."]}}